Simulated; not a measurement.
{"formula": "BaSnOTe", "space_group": "Pnma", "property": "large polarons", "method": {"name": "r²SCAN+rVV10, by Fröhlich's model and Feynman's solution of it, from the band masses, the Born charges and the vibrations at Γ, with the response to a field in r²SCAN", "program": "dft", "known_error": "In our tests on six simple semiconductors and halides, the electrons' coupling lay within 20% of the value that follows from measurements in five (listed by Devreese, arXiv:cond-mat/0004497) and was half of it in CuCl (whose measured phonon we took from memory), and holes, edges of d or f bands and compounds of Pb, Bi or Po weren't tested."}, "notes": ["Spin–orbit coupling is left out. Where an edge is made of the levels of Sn or Te, other than s levels, it can change that carrier's mass severalfold, and the other values change with the mass.", "Masses are in electron masses, at the polar phonons' energy from each band edge, and α is the Fröhlich coupling. The model leaves out short-range forces, which can trap a carrier whatever its α.", "The remaining notes are on the crystal's structure and ground state.", "The gap in r²SCAN+rVV10 is typically 20 to 30% too narrow, by our tests."], "caution": "Some of these results are doubtful; see the notes after them.", "values": {"electron_frohlich_coupling": 1.17, "electron_polaron_binding_meV": 25, "electron_polaron_mass_m_e": 0.32, "hole_frohlich_coupling": 1.91, "hole_polaron_binding_meV": 42, "hole_polaron_mass_m_e": 0.83, "mean_longitudinal_polar_phonon_meV": 21}, "structure": {"cell": {"a": 8.178, "b": 4.512, "c": 12.079}, "sites": [["Ba", "4c", 0.1869, 0.25, 0.0576], ["Sn", "4c", 0.0744, 0.25, 0.7468], ["O", "4c", 0.4713, 0.25, 0.6027], ["Te", "4c", 0.1472, 0.25, 0.3503]], "relaxed_in": "r²SCAN+rVV10", "starting_structure": "a calculated one from the Open Quantum Materials Database"}, "ground_state": {"method": "r²SCAN+rVV10", "program": "dft", "energy_above_hull_meV_per_atom": 44, "magnetic_order": "none"}, "notes_on_the_results": {"notes": ["ε∞ is 9.30 and ε₀ is 32.7, and 1/ε∞ − 1/ε₀, as a mean over directions, is 0.0766. The longitudinal polar modes that screen most lie between 10 and 39 meV. One mean stands for them only roughly.", "Electrons, at Γ: the conductivity mass is 0.24, and α uses ⟨√m⟩² = 0.31. Summed over the polar modes, α is 1.17, and with a mean phonon of 21 meV the length √(ħ/2mω) is 24.0 Å. The polaron is bound by 25.3 meV, and its mass is 0.32. With the band's anisotropy, the coupling is taken to add to the polaron's mass as α = 1.51 would in a round band. By direction and band, the masses run from about 0.12 to 2.1 or more, so one mass stands for them only roughly.", "Holes, at Γ: the conductivity mass is 0.42, and α uses ⟨√m⟩² = 0.80. Summed over the polar modes, α is 1.91, and with a mean phonon of 21 meV the length √(ħ/2mω) is 15.0 Å. The polaron is bound by 41.9 meV, and its mass is 0.83. With the band's anisotropy, the coupling is taken to add to the polaron's mass as α = 3.19 would in a round band. By direction and band, the masses run from about 0.15 to 11 or more, so one mass stands for them only roughly.", "With so narrow a calculated gap, ε∞ and a light band's mass can be far off, and the polarons' values with them."]}, "run_times": {"this_property": ["r²SCAN+rVV10 finite-difference Γ-point phonons with their ground state (16 atoms, 48 k-points): 97 s on 16 vCPUs (AMD EPYC).", "r²SCAN DFPT permittivity and Born charges with their ground state (16 atoms, 48 k-points, 240-point k-mesh for the density and further k-points of its own for the field's response): 2.5 min on 16 vCPUs (AMD EPYC).", "r²SCAN+rVV10 single point with band energies (16 atoms, 30 k-points, bands at 56 k-points): 13 s on 16 vCPUs (AMD EPYC).", "r²SCAN+rVV10 single point with band energies (16 atoms, 30 k-points, bands at 7 k-points): 18 s on 4 vCPUs (AMD EPYC).", "Together these used 70 vCPU-minutes."]}}